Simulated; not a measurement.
{"formula": "Sr5Ga2Sn", "space_group": "I4/mcm", "property": "orbital make-up of the electronic states", "method": {"name": "r²SCAN, with Löwdin's projections of the states", "program": "our DFT code", "known_error": "In our tests on 61 crystals, our DFT code and VASP agreed within 0.05 eV on a centre and 1 point on a share nine times in ten, but another choice of orbitals often changes a share by 10 to 60% of itself, and typically moves a centre by 0.1 eV, or by 0.3 for an early metal's d and 0.7 for a metal's p."}, "notes": ["Our DFT code projects the states on free atoms' orbitals, made orthogonal by Löwdin's method, and our own script averages over energy, so counts and shares are approximate.", "A shell's centre is the mean energy of the middle 80% of its filled states, over all its element's atoms, and its marks are the means around their 10% and 90% points. Its count includes its share of the bonds, so a formally empty shell has one too.", "Energies are from the Fermi level, and states are counted down to −17 eV. A shell may have gaps between its marks, so its centre is a mean and needn't be a level. Weight in a distant band can pull a mark far out, and the centre too.", "Densities of states are of both spins, and are converged to about 5%, except beside narrow peaks and in dips. Those at the Fermi level are averaged over about 0.1 eV, so beside a steep edge they take in its tail.", "The rest of the states lies in shells that aren't named, such as most elements' outer s, or in no orbital, as between the atoms. Most metals' empty p shells aren't projected on, so their neighbours' counts and shares take in part of that weight.", "The empty d shell of Sr is projected on for the shares, and not for the counts.", "The d shell of Sr is wide enough to take in part of the neighbours' states, so its weight at the Fermi level can be too high.", "These states are calculated without spin–orbit coupling, which would split Sn 5p."], "caution": "The crystal's structure or ground state is in some doubt; see the notes after the results.", "values": {"filled_shells": {"Ga 4s": {"electrons_per_atom": 1.5, "centre_eV": -5.78, "lower_mark_eV": -7.2, "upper_mark_eV": -3.3}, "Ga 4p": {"electrons_per_atom": 3.1, "centre_eV": -1.17, "lower_mark_eV": -3.6, "upper_mark_eV": -0.3}, "Sn 5s": {"electrons_per_atom": 1.7, "centre_eV": -6.74, "lower_mark_eV": -6.9, "upper_mark_eV": -5.7}, "Sn 5p": {"electrons_per_atom": 4.3, "centre_eV": -1.32, "lower_mark_eV": -2.3, "upper_mark_eV": -0.6}}, "states_at_the_fermi_level_per_eV_per_atom": 0.53, "mean_states_per_eV_per_atom_in_ranges_from_the_fermi_level": {"−1.5 to 0 eV": 0.75, "−0.3 to 0 eV": 0.52, "0 to 0.3 eV": 0.62, "0 to 1.5 eV": 0.63}, "shares_at_the_fermi_level_percent": {"Sr 4d": 53, "Ga 4p": 30, "Sn 5p": 8, "the rest": 9}, "states_at_the_fermi_level_per_eV_per_atom_of_its_element": {"Sr 4d": 0.44, "Ga 4s": 0.008, "Ga 4p": 0.64, "Sn 5s": 0.006, "Sn 5p": 0.34}}, "structure": {"cell": {"a": 8.441, "c": 16.102}, "sites": [["Sr", "4c", 0, 0, 0], ["Sr", "16l", 0.1796, 0.6796, 0.1405], ["Ga", "8h", 0.3958, 0.8958, 0], ["Sn", "4a", 0, 0, 0.25]], "relaxed_in": "r²SCAN", "starting_structure": "a calculated one from the Alexandria database"}, "ground_state": {"method": "r²SCAN", "program": "our DFT code", "energy_above_hull_meV_per_atom": 8, "magnetic_order": "ferromagnetic", "kind_of_order_is_decided_in_this_method": false}, "notes_on_the_results": {"notes": ["Within 1.5 eV of the Fermi level the density of states, per eV and atom and averaged over about 0.1 eV, is highest (1.38) at the upper end of that range. Within 1.5 eV of the Fermi level it is lowest (0.24) at +0.70 eV.", "The remaining notes are on the crystal's structure and ground state.", "The magnetic order is undecided, since the lowest states are too close to rank with confidence. DFT often gives a metal weak moments that the real one lacks, so this one's may not be real."]}, "run_times": {"this_property": ["Our DFT code, r²SCAN single point with density of states, 2 runs (16 atoms, 5×5×5 k-mesh, 9×9×9 k-mesh for the density of states, spin-polarised): 2.0 min each on 16 vCPUs (Intel Xeon).", "Of these, the runs added for the analysis of the shells (methods run: r²SCAN) used 33 vCPU-minutes.", "Of these, the runs added for the analysis of the Fermi level (methods run: r²SCAN) used 33 vCPU-minutes.", "A calculation may also rest on runs that weren't added for it."]}}